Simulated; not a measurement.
{"formula": "SrCuSbSe3", "space_group": "P2_1/m", "property": "dielectric response", "method": {"name": "r²SCAN perturbation theory for the field, and r²SCAN+rVV10 finite displacements for the vibrations, at 0 K", "program": "dft", "known_error": "In our tests against measurements, in r²SCAN, electronic permittivities over 5, in transition metals' compounds, were typically 16% too high (12 crystals), and static ones over 40 were from 6 to 130% too high, the largest worst (8, mostly measured at room temperature)."}, "notes": ["In our tests on crystals that have gaps under 1.5 eV and no Pb or Bi, the electronic permittivity was up to 40% off.", "Our six compounds of Cu had electronic permittivities 15 to 38% too high.", "The indices and the reflectance, at normal incidence, hold well below the gap and above the vibrations, and the polarisability is by Clausius and Mossotti's relation. A single permittivity is a mean over directions, and the single index and the reflectance follow from the mean electronic permittivity. The principal indices are listed lowest first, and the birefringence is their spread.", "Tensors have x along a and y in the plane of a and b, and a Born tensor is that of the atom at its site's listed position, with a row for each direction of the field. An element's sites are numbered in the structure's order.", "The listed frequencies are harmonic, at Γ and transverse, with each degenerate set given once. Stability away from Γ wasn't calculated.", "The values leave out spin–orbit coupling.", "The remaining notes are on the crystal's structure and ground state.", "r²SCAN+rVV10 puts Cu's and Ag's filled d levels too high, so such a compound's gap is typically 0.6 to 1.1 eV too narrow, and can close."], "caution": "Some of these results are doubtful; see the notes after them.", "structure": {"cell": {"a": 8.588, "b": 4.071, "c": 8.912, "beta": 103.3}, "sites": [["Sr", "2e", 0.1812, 0.25, 0.2443], ["Cu", "2e", 0.0721, 0.25, 0.5773], ["Sb", "2e", 0.6677, 0.25, 0.158], ["Se", "2e", 0.1061, 0.25, 0.8689], ["Se", "2e", 0.5652, 0.25, 0.8278], ["Se", "2e", 0.7793, 0.25, 0.4837]], "relaxed_in": "r²SCAN+rVV10", "starting_structure": "a calculated one from the Alexandria database"}, "values": {"static_permittivity": 48.4, "electronic_permittivity": 9.84, "ionic_permittivity": 38.6, "refractive_index": 3.14, "principal_refractive_indices": [2.77, 3.279, 3.331], "birefringence": 0.561, "reflectance_below_the_gap": 0.267, "electronic_polarisability_Å3_per_formula_unit": 27.0, "static_permittivity_tensor": [[22.8, 0, 8.6], [0, 93.1, 0], [8.6, 0, 29.5]], "electronic_permittivity_tensor": [[8.72, 0, 1.46], [0, 11.1, 0], [1.46, 0, 9.7]], "born_charges_e": [{"site": "Sr", "mean": 3.05, "tensor": [[3.36, 0, -0.59], [0, 2.64, 0], [-0.83, 0, 3.15]]}, {"site": "Cu", "mean": 0.75, "tensor": [[0.56, 0, 0.35], [0, 1.02, 0], [0.34, 0, 0.68]]}, {"site": "Sb", "mean": 5.25, "tensor": [[3.73, 0, 2.1], [0, 6.95, 0], [1.73, 0, 5.07]]}, {"site": "Se1", "mean": -3.32, "tensor": [[-3.24, 0, -0.52], [0, -4.46, 0], [-0.57, 0, -2.25]]}, {"site": "Se2", "mean": -3.22, "tensor": [[-3.07, 0, -0.57], [0, -4.0, 0], [-0.26, 0, -2.59]]}, {"site": "Se3", "mean": -2.52, "tensor": [[-1.35, 0, -0.76], [0, -2.15, 0], [-0.41, 0, -4.06]]}], "infrared_active_frequencies_cm-1": [42, 51, 57, 79, 96, 99, 109, 115, 122, 133, 136, 155, 167, 171, 180], "permittivity_that_each_adds": [0.13, 17.2, 7.27, 0.03, 2.65, 0.75, 4.85, 2.87, 1.94, 0.09, 0.22, 0.05, 0.23, 0.08, 0.29], "other_optical_frequencies_cm-1": [46, 49, 58, 65, 87, 88, 92, 105, 116, 116, 127, 139, 146, 151, 159, 163, 169, 188], "highest_polar_longitudinal_frequency_cm-1": 203}, "ground_state": {"method": "r²SCAN+rVV10", "program": "dft", "energy_above_hull_meV_per_atom": 49, "magnetic_order": "none"}, "notes_on_the_results": {"notes": ["The least direct gap is only 0.80 eV in r²SCAN+rVV10, whose gaps are usually too narrow, so the electronic permittivity and the figures that grow with it may be too large. In our tests r²SCAN's ε∞ was 7% above measurement in GaAs, but 29% in Cu₂O, whose band edge has d states.", "Of the 38.6 that the ions add to the mean permittivity, 17.2 comes from the vibration at 51 cm⁻¹ (kinetic energy 74% Sb and 13% Se), 7.27 from that at 57 cm⁻¹ (53% Cu and 42% Se) and 4.85 from that at 109 cm⁻¹ (45% Se, 34% Sr and 16% Sb). The lowest vibration that adds 0.1 or more is at 42 cm⁻¹ (47% Se, 33% Cu and 12% Sr), and adds 0.13. The polar vibrations' mean frequency, weighted by what each adds and taken over inverse squares, is 62 cm⁻¹.", "The lowest optical vibration's kinetic energy is 47% Se, 33% Cu and 12% Sr, and the highest one's 62% Se and 27% Sb.", "The structure's symmetry forbids piezoelectricity."]}, "run_times": {"this_property": ["r²SCAN+rVV10 finite-difference Γ-point phonons with their ground state (12 atoms, 72 k-points): 3.3 min on 16 vCPUs (Intel Xeon).", "r²SCAN DFPT permittivity and Born charges with their ground state (12 atoms, 72 k-points, 468-point k-mesh for the density and further k-points of its own for the field's response): 3.7 min on 16 vCPUs (AMD EPYC).", "Together these used 1.9 vCPU-hours."]}}